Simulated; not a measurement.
{"formula": "ZnIn2GeN4", "space_group": "I-42m", "property": "elastic stiffness", "method": {"name": "r²SCAN, from the stresses under strains of about 1% with the atoms relaxed, at 0 K", "program": "dft", "known_error": "In our tests of r²SCAN on semiconductors and insulators without moments, the bulk modulus was typically 6% from the measured one (167 crystals), and the shear modulus 4%, mostly too high (57)."}, "notes": ["The constants are the independent ones, in Voigt's notation, with x along a and y in the plane of a and b.", "The first three moduli are a polycrystal's, as Hill's means of Reuss's and Voigt's bounds, and they give the sound speeds and the Debye temperature. The hydrostatic bulk modulus is a single crystal's, in the limit of zero pressure. The minimum conductivity is Cahill's estimate of what vibrations alone would carry in the same solid fully disordered, at high temperature, and isn't the crystal's.", "An elastically stable crystal can still have unstable vibrations."], "values": {"bulk_modulus_GPa": 158, "shear_modulus_GPa": 72.0, "young_modulus_GPa": 187, "poisson_ratio": 0.3, "elastically_stable": true, "elastic_constants_GPa": {"C11": 214, "C12": 125, "C13": 132, "C33": 215, "C44": 104, "C66": 101}, "density_g_per_cm3": 6.57, "hydrostatic_bulk_modulus_GPa": 158, "bulk_modulus_bounds_GPa": [158, 158], "shear_modulus_bounds_GPa": [65.3, 78.7], "universal_anisotropy_index": 1.0, "bulk_over_shear_modulus": 2.19, "young_moduli_along_x_y_z_GPa": [118, 118, 112], "linear_compressibilities_along_x_y_z_per_TPa": [2.18, 2.18, 1.98], "longitudinal_sound_speed_km_per_s": 6.21, "transverse_sound_speed_km_per_s": 3.31, "mean_sound_speed_km_per_s": 3.7, "debye_temperature_K": 464, "minimum_lattice_thermal_conductivity_W_per_m_K": 1.3}, "structure": {"cell": {"a": 4.774, "c": 9.396}, "sites": [["Zn", "2a", 0, 0, 0], ["In", "4d", 0, 0.5, 0.25], ["Ge", "2b", 0, 0, 0.5], ["N", "8i", 0.2318, 0.2318, 0.3896]], "relaxed_in": "r²SCAN", "starting_structure": "a calculated one from the Alexandria database"}, "ground_state": {"method": "r²SCAN", "program": "dft", "energy_above_hull_meV_per_atom": 47, "magnetic_order": "none"}, "notes_on_the_results": {"notes": ["The remaining notes are on the crystal's structure and ground state.", "At its size, the gap in r²SCAN is typically 20 to 40% too narrow, by our tests, and can be under half the real one."]}, "run_times": {"this_property": ["r²SCAN relaxation in a fixed cell for the elastic constants, 4 runs (8 atoms, 432 k-points): from 12 s (5 steps) to 16 s (4 steps) on 16 vCPUs (AMD EPYC), summing to 58 s."]}}